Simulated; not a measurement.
{"title": "A matched pair for the selective deposition of HfO₂: Hf(NMe₂)₄, with SiMe₃(NMe₂) as the inhibitor, on TiN(100) and on HfO₂", "precursor": "Hf(NMe₂)₄ [tetrakis(dimethylamido)hafnium]", "inhibitor": "SiMe₃(NMe₂) [(dimethylamino)trimethylsilane]", "co-reactant": "H₂O [water]", "series": ["Selective deposition: Hf(NMe₂)₄ [tetrakis(dimethylamido)hafnium], after SiMe₃(NMe₂) [(dimethylamino)trimethylsilane], on two surfaces. The first is each member in turn, and the second is amorphous HfO₂ with 6.7 OH per nm²", "Selective deposition: each precursor, after SiMe₃(NMe₂) [(dimethylamino)trimethylsilane], on two surfaces. The first is bare TiN(100), and the second is amorphous HfO₂ with 6.7 OH per nm²", "Selective deposition: Hf(NMe₂)₄ [tetrakis(dimethylamido)hafnium], after each inhibitor, on two surfaces. The first is bare TiN(100), and the second is amorphous HfO₂ with 6.7 OH per nm²"], "method": "Plane-wave PAW DFT, on periodic slabs. Learned potentials quenched any glass and proposed the poses and paths, and r²SCAN+rVV10 refined the lowest, so it gives the structures, bond lengths and charges. The other functionals' energies are single points on those structures, with hybrids only where the slab has a gap. A lower pose or path may exist, and only a few sorts of first reaction were searched. On a layer those were up to three sorts at what is left of the surface, and one attack on the inhibitor.", "known_errors": "Such calculations failed our test of whether they predict a measured selectivity. A kinetic rule, which we fixed beforehand, turned their energies into a call of growth on one surface, on the other, or with no selectivity. It was right for 22 of 50 published cases (44%), where always saying “no selectivity” is right for 25. Of the 25 selective cases it got 6 and had 3 backwards, and it called 9 of the other 25 selective. Where all the functionals agreed it was right for 19 of 38. On 24 further cases it got 11, as does that same guess. This tests the slabs, the energies and that rule together, and says nothing of any one energy's accuracy. The simpler comparisons of rates that are given here weren't tested themselves, and neither they nor the methods' agreement should be read as a forecast of whether or where a film grows. Each surface is one small, ideal patch, which is taken to stay as it is. A rate is that of the most reactive site that was found, however scarce, so a face with few such sites can seem as reactive as one with many. Steps, grain boundaries, dirt, later reactions, the precursor's decomposition in the gas and the growth of nuclei are left out, so a ratio of first steps' rates isn't a film's selectivity. This method's transition states missed our check against measurements: r²SCAN+rVV10 put 18 of 19, mostly of small molecules on silicon and metals, lower against the gas than experiments do, and was off by 0.38 eV on average (76% of their mean size, or 3.7 decades in a rate at 250 °C), and rev-vdW-DF2 by 0.30 eV (59%). A second check judged r²SCAN+rVV10's mean errors by pass marks that we fixed beforehand. Its measurements are mostly of small molecules, and its desorptions mostly of weakly bound ones, near 200 K. The 55 free-energy barriers to desorption from metals were 22% off, mostly too high, which passes, but is no better than guessing one value for all (rev-vdW-DF2 was 30% off, mostly too low, and misses). Without Au and Ag r²SCAN+rVV10's error is 32%, which would miss. The 31 on bare oxides and graphite were 18% off, which passes (rev-vdW-DF2 was 29% off, and misses). The 20 prefactors of desorption were 1.5 decades off, mostly too high, which only just passes, but is no better than guessing one value for all. The 16 free-energy barriers to a first reaction on metals were 26% off, mostly too low, which misses (rev-vdW-DF2 was 26% off, mostly too low, and misses). The 14 free-energy barriers to a layer's decomposition on metals were 51% off, mostly too high, which misses, and is no better than guessing one value for all (rev-vdW-DF2 was 50% off, and misses). The worst was four times too high, in a perfect layer that left its fragments no free site, and 3 more layers gave no value. The 10 chances that a precursor reacts at a collision were 4.2 decades off, too high in 8, which misses, and is no better than guessing one value for all (rev-vdW-DF2 was 4.0 decades off, too high in 8, and misses). About half of those references are our estimates from the dose that saturates a face, whereas the calculation is for its best site. The 12 chances that H₂ or CH₄ reacts at a collision with a metal were 1.6 decades off, too high in 12, which passes (rev-vdW-DF2 was 1.0 decades off, too high in 10, and passes). The 43 full layers' densities were 27% off, which misses. On metals the outcome was right for 42 of 43 molecules that react on heating, and 18 of 27 that leave whole, which misses. Another 5 of its slowest cases hadn't ended. No rate was checked for a precursor of Mo, Ru or Hf, on a native oxide, or for any precursor on a layer. ", "definitions": "Energies are electronic ones, in eV, with no zero-point term. A binding energy, a top and a reaction energy count from the surface and the molecule apart, and are negative where they lie lower. A reaction's top is its highest saddle, or what stands in for one, and its products may lie higher still. Its barrier is that top above the whole molecule's bound state, as it's given. No barrier was searched between that state and the gas or a path's start, so the desorption barrier is taken as the binding's size. A reaction's values are those of the site where its path was followed, and its product may lie lower at another. A table of the fastest reaction's rates takes each method's own fastest at each temperature. But on a layer each reaction's way in from the gas was followed too, and gives the top where it's the harder step. A layer's loss counts from the intact layer, with any co-reactant apart. It's that of one of the better-held molecules, so a weaker one may go sooner, and the last ones later. A method that has no value for it is given r²SCAN+rVV10's in the fates. Those and the uptakes are a freshly dosed layer's, before any co-reactant. A star marks what is bound to the surface, and ·H a molecule or ligand that has taken up a hydrogen.", "rates": {"about": "Rates are by transition-state theory, from each named method's energies on r²SCAN+rVV10's structures, with a value for each temperature. The spread is the range of the methods' logarithms. rev-vdW-DF2 and optB88-vdW are close kin, so their agreement shows little. Gases are ideal, with their translation, rigid rotation, symmetry number and spin. Calculated vibrations are r²SCAN+rVV10's harmonic ones, of the whole molecule and of the surface's light atoms that it engages. A small imaginary one counts as real, and any under 50 cm⁻¹ is raised to that. Estimated vibrations come from a rule of ours, which turns a gas's rigid motions into soft vibrations and is fitted to calculated ones, so their prefactors are only typical ones. On 919 calculated states, most of them outside that fit, it misses the free energy's thermal part by 12% on average (about 13-fold in a rate at 280 °C), and by far more with bulky ligands, so it's shifted to match a like calculated state where there is one. For a bulky precursor that is bonded or reacting on an insulator's layer, that shift instead comes from fits of ours to how tightly its structure is held, made on about 4,000 calculated states. With each face left out in turn, they miss those states' thermal part by 5% on average (about threefold in a rate at 250 °C). They're less sure in the most crowded states, and at a top that is no saddle. Every site is taken to cover 0.2 nm², to match the calculated one, to ignore its neighbours and to trap each molecule that strikes it while it's empty. Desorption follows from that by detailed balance. “At once” marks a constant over kT/h, about 10¹³ s⁻¹, where this theory fails and no spread is given. A reaction's rate is how fast an unreacted site is converted for good, if that were its only reaction. A product can fall back until its by-product leaves, or until a further step uses it up, which is assumed to take a second. Only the time that a site spends unreacted is counted, so a rate can exceed that step's. A layer's group that leaves as a molecule counts as lost only once it's in the gas. An H atom that splits off an arriving molecule on a metal is assumed not to return. The rate includes the wait for a molecule, so it can't exceed the collisions, and methods that all reach that limit may still differ on the barrier. Tunnelling, other conformers and a weakly bound molecule's free gliding are left out, so the spread isn't the whole error. These are single steps on an ideal face, and not rates of growth.", "celsius": [150, 250, 350], "pressures_Pa": {"precursor": 10, "inhibitor": 100, "co-reactant": 100}}, "surfaces": {"TiN(100)": {"is": "bare TiN(100)", "work_function_eV": {"r²SCAN+rVV10": 2.79}}, "HfO₂": {"is": "amorphous HfO₂ with 6.7 OH per nm²", "note": "This is one patch of 1.2 nm² of one glass, whose sites differ from each other and from other patches'.", "slab's_band_edges_from_the_vacuum_eV": {"r²SCAN+rVV10": {"highest_filled": -5.69, "lowest_empty": -1.4}, "HSE06-D3(BJ)": {"highest_filled": -6.39, "lowest_empty": -1.07}}}}, "precursor_on_the_clean_surfaces": {"TiN(100)": {"cell": "1.16 nm², 104 atoms before the gas, 3×3 k-points and 510 eV", "whole_molecule": {"held_by": "1 bond between its Hf and the face's N and 3 bonds between its N and the face's Ti", "shortest_distances_Å": {"its Hf to the face's N": 2.29, "its N to the face's Ti": 2.28}, "its_most_stretched_bond": "Hf–N, by 8%", "bader_charge_of_the_bound_molecule_e": -0.21, "binding_energy_eV": {"r²SCAN+rVV10": -3.03, "rev-vdW-DF2": -2.52, "optB88-vdW": -2.81, "spread": "0.51 eV (17%)"}, "vibrations": "calculated", "desorption": {"log10_rate_constant_per_second": {"r²SCAN+rVV10": [-11.3, -4.6, -0.1], "rev-vdW-DF2": [-5.1, 0.4, 4.1], "optB88-vdW": [-8.6, -2.5, 1.7], "spread": [6.2, 5.0, 4.2]}}}, "fastest_reaction_by_r²SCAN+rVV10_at_250_C": {"equation": "Hf(NMe₂)₄ → C₈H₂₃HfN₄* + H*, by C–H scission, on the face's metal atoms", "doubts": ["Some of these results are doubtful; see the notes after them."], "sort": "scission of one of its C–H bonds on the face's metal atoms", "lengths_at_its_top_Å": {"C–H, parting": 1.55}, "bader_charge_of_the_gas's_atoms_at_its_end_e": -1.19, "reaction_energy_eV": {"r²SCAN+rVV10": -2.97, "rev-vdW-DF2": -2.24, "optB88-vdW": -2.57, "spread": "0.73 eV (25%)"}, "vibrations": "calculated", "notes_on_the_results": {"doubts": ["By r²SCAN+rVV10 at 250 °C its H could return within a second, so its rate holds only if that H is carried off.", "On its path the molecule comes near its periodic image, so the values include that contact."]}}, "other_reactions": [{"equation": "Hf(NMe₂)₄ → Hf(NMe₂)₃* + NMe₂*", "doubts": ["Some of these results are doubtful; see the notes after them."], "r²SCAN+rVV10": {"reaction_energy_eV": -2.35}, "notes_on_the_results": {"doubts": ["At 250 °C its product mostly falls back.", "On its path the molecule comes near its periodic image, so the values include that contact."]}}, {"equation": "Hf(NMe₂)₄ → C₈H₂₃HfN₄* + H*, by C–H scission, with the H going to the face's N", "doubts": ["Some of these results are doubtful; see the notes after them."], "r²SCAN+rVV10": {"reaction_energy_eV": -1.96}, "notes_on_the_results": {"doubts": ["At 250 °C its product mostly falls back.", "On its path the molecule comes near its periodic image, so the values include that contact."]}}]}, "HfO₂": {"cell": "1.19 nm², 105 atoms before the gas, 1×1 k-points and 540 eV", "doubts": ["Some of these results are doubtful; see the notes after them."], "whole_molecule": {"held_by": "1 bond between its Hf and the face's O, 1 bond between its N and the face's Hf and 1 hydrogen bond between its N and the face's H", "shortest_distances_Å": {"its Hf to the face's O": 2.13, "its N to the face's Hf": 2.33, "its N to the face's H": 1.88}, "its_most_stretched_bond": "Hf–N, by 11%", "bader_charge_of_the_bound_molecule_e": 0.07, "binding_energy_eV": {"r²SCAN+rVV10": -2.19, "rev-vdW-DF2": -1.83, "optB88-vdW": -2.14, "HSE06-D3(BJ)": -2.18, "ωB97M-V": -2.24, "spread": "0.41 eV (19%)"}, "vibrations": "calculated", "desorption": {"log10_rate_constant_per_second": {"r²SCAN+rVV10": [-2.5, 2.2, 5.5], "rev-vdW-DF2": [1.7, 5.7, 8.3], "optB88-vdW": [-1.9, 2.7, 5.9], "HSE06-D3(BJ)": [-2.4, 2.3, 5.5], "ωB97M-V": [-3.2, 1.7, 5.0], "spread": [4.9, 4.0, 3.3]}}}, "fastest_reaction_by_r²SCAN+rVV10_at_250_C": {"equation": "O–H* + Hf(NMe₂)₄ → O–Hf(NMe₂)₃* + HNMe₂", "doubts": ["Some of these results are doubtful; see the notes after them."], "sort": "exchange of its NMe₂ with the face's O–H", "lengths_at_its_top_Å": {"O–H, parting": 1.1, "H–N, forming": 1.5, "Hf–O, forming": 2.56}, "desorption_barrier_of_the_by_product_eV": {"r²SCAN+rVV10": 1.08, "rev-vdW-DF2": 0.94, "optB88-vdW": 1.08, "HSE06-D3(BJ)": 0.92, "ωB97M-V": 1.17, "spread": "0.25 eV (23%)"}, "vibrations": "calculated and estimated", "notes_on_the_results": {"doubts": ["Another proposed path, which might be lower, came to nothing in DFT."]}}, "other_reactions": [{"equation": "Hf(NMe₂)₄ → HfC₈H₂₄N₄(H)*, with what it took from the face in brackets", "no_result": "DFT followed it, but its top, its product or its rate was unsound, so its values are left out. As calculated it wasn't clearly faster than those that are given, though it might be."}, {"equation": "Hf(NMe₂)₄ → Hf(NMe₂)₃* + NMe₂*", "no_result": "DFT followed it, but its top, its product or its rate was unsound, so its values are left out. As calculated it wasn't clearly faster than those that are given, though it might be."}], "notes_on_the_results": {"doubts": ["The face has rearranged under the bound molecule, in that 1 of its Hf–O bonds parted. The binding includes that, and no barrier to it was searched for."]}}}, "inhibitor_on_the_clean_surfaces": {"TiN(100)": {"cell": "1.16 nm², 104 atoms before the gas, 3×3 k-points and 510 eV", "whole_molecule": {"held_by": "1 bond between its N and the face's Ti", "shortest_distances_Å": {"its N to the face's Ti": 2.53}, "its_most_stretched_bond": "Si–N, by 3%", "bader_charge_of_the_bound_molecule_e": -0.07, "binding_energy_eV": {"r²SCAN+rVV10": -1.21, "rev-vdW-DF2": -0.98, "optB88-vdW": -1.16, "spread": "0.23 eV (19%)"}, "vibrations": "calculated", "desorption": {"log10_prefactor_per_second_at_250_C": 19.3, "log10_rate_constant_per_second": {"r²SCAN+rVV10": [6.1, 8.7, 10.4], "rev-vdW-DF2": [8.9, 10.9, 12.2], "optB88-vdW": [6.8, 9.2, 10.8], "spread": [2.8, 2.2, 1.8]}}}, "fastest_reaction_by_r²SCAN+rVV10_at_250_C": {"equation": "SiMe₃(NMe₂) → C₅H₁₄NSi* + H*, by C–H scission, on the face's metal atoms", "doubts": ["Some of these results are doubtful; see the notes after them."], "sort": "scission of one of its C–H bonds on the face's metal atoms", "lengths_at_its_top_Å": {"C–H, parting": 1.67}, "bader_charge_of_the_gas's_atoms_at_its_end_e": -1.1, "vibrations": "calculated", "log10_prefactor_per_second_at_250_C": 12.3, "notes_on_the_results": {"doubts": ["By r²SCAN+rVV10 at 250 °C its H could return within a second, so its rate holds only if that H is carried off."]}}, "other_reactions": [{"equation": "SiMe₃(NMe₂) → C₅H₁₄NSi* + H*, by C–H scission, with the H going to the face's N", "notes_on_the_results": {"doubts": ["At 250 °C its product mostly falls back."]}}, {"equation": "SiMe₃(NMe₂) → SiMe₃* + NMe₂*", "notes_on_the_results": {"doubts": ["At 250 °C its product mostly falls back."]}}]}, "HfO₂": {"cell": "1.19 nm², 105 atoms before the gas, 1×1 k-points and 540 eV", "whole_molecule": {"held_by": "1 bond between its N and the face's Hf", "shortest_distances_Å": {"its N to the face's Hf": 2.73}, "its_most_stretched_bond": "Si–N, by 4%", "bader_charge_of_the_bound_molecule_e": 0.02, "binding_energy_eV": {"r²SCAN+rVV10": -1.17, "rev-vdW-DF2": -0.89, "optB88-vdW": -1.18, "HSE06-D3(BJ)": -1.27, "ωB97M-V": -1.31, "spread": "0.42 eV (36%)"}, "vibrations": "calculated", "desorption": {"log10_prefactor_per_second_at_250_C": 19.3, "log10_rate_constant_per_second": {"r²SCAN+rVV10": [6.9, 9.3, 10.9], "rev-vdW-DF2": [10.4, 12.1, "at once"], "optB88-vdW": [6.9, 9.3, 10.9], "HSE06-D3(BJ)": [5.8, 8.4, 10.1], "ωB97M-V": [5.3, 8.0, 9.8], "spread": [5.1, 4.1, null]}}}, "fastest_reaction_by_r²SCAN+rVV10_at_250_C": {"equation": "O–H* + SiMe₃(NMe₂) → O–SiMe₃* + HNMe₂", "sort": "exchange of its NMe₂ with the face's O–H", "lengths_at_its_top_Å": {"O–H, parting": 1.67, "H–N, forming": 1.04, "Si–O, forming": 1.85}, "reaction_energy_with_the_by_product_in_the_gas_eV": {"r²SCAN+rVV10": -0.96, "rev-vdW-DF2": -0.85, "optB88-vdW": -0.94, "HSE06-D3(BJ)": -1.02, "ωB97M-V": -0.95, "spread": "0.17 eV (18%)"}, "desorption_barrier_of_the_by_product_eV": {"r²SCAN+rVV10": 0.95, "rev-vdW-DF2": 0.84, "optB88-vdW": 1.01, "HSE06-D3(BJ)": 0.97, "ωB97M-V": 0.93, "spread": "0.17 eV (18%)"}, "vibrations": "calculated", "log10_prefactor_per_second_at_250_C": 11.8}, "other_reactions": [{"equation": "SiMe₃(NMe₂) → SiMe₃* + NMe₂*, with further changes of bonds", "doubts": ["Some of these results are doubtful; see the notes after them."], "notes_on_the_results": {"doubts": ["Bonds other than its own changed too, and the energies include that.", "Its reaction energy is that of a lower form of the product, to which no way was calculated."]}}]}}, "inhibitor_layers": {"TiN(100)": {"form": "a layer of SiC₅H₁₄N from SiMe₃(NMe₂), held by C–Ti and N–Ti bonds (SiMe₃(NMe₂) → SiC₅H₁₄N* + ½ H₂)", "doubts": ["Some of these results are doubtful; see the notes after them."], "molecules_in_the_cell": 4, "molecules_per_nm2": 2.2, "height_Å": 5.5, "bonds_to_the_face": {"C–Ti": {"for_each_molecule": 1.0, "mean_Å": 2.22}, "N–Ti": {"for_each_molecule": 1.0, "mean_Å": 2.41}}, "share_of_the_face_hidden_from_above": 0.92, "widest_opening_from_above_Å": 1.5, "widest_opening_with_one_missing_Å": 5.3, "energy_of_adding_the_first_eV": {"r²SCAN+rVV10": -0.99, "rev-vdW-DF2": -0.67, "optB88-vdW": -0.88, "spread": "0.32 eV (32%)"}, "notes_on_the_results": {"doubts": ["By r²SCAN+rVV10 this form wouldn't be taken up in 100 s at 100 Pa and then stay for a second, between 100 and 300 °C, so the layer may not form.", "The program warned of the cell with 1 molecule (density in vacuum).", "The program warned of the cell with 2 molecules (density in vacuum).", "The program warned of the cell with 3 molecules (density in vacuum).", "The program warned of the cell with 4 molecules (density in vacuum).", "The program warned of the cell with 5 molecules (density in vacuum).", "The program warned of the layer with a hole (density in vacuum)."]}}, "HfO₂": {"height_Å": 3.5, "bonds_to_the_face": {"Si–O": {"for_each_molecule": 1.0, "mean_Å": 1.66}}, "share_of_the_face_hidden_from_above": 0.76, "widest_opening_from_above_Å": 3.5, "widest_opening_with_one_missing_Å": 5.1, "face's_protons_left_in_the_cell": {"O–H": 5}, "energy_of_adding_the_first_eV": {"r²SCAN+rVV10": -1.02, "rev-vdW-DF2": -0.89, "optB88-vdW": -1.01, "HSE06-D3(BJ)": -1.08, "ωB97M-V": -1.03, "spread": "0.19 eV (19%)"}, "loss_by_heat": {"equation": "C₃H₉OSi* + H* → C₃H₁₀OSi", "note": "In r²SCAN+rVV10 its top is crossed far faster than this, and the rate is set by the escape of what leaves.", "reaction_energy_with_the_by_product_adsorbed_eV": {"r²SCAN+rVV10": 0.79, "rev-vdW-DF2": 0.72, "optB88-vdW": 0.72, "HSE06-D3(BJ)": 0.78, "ωB97M-V": 0.82, "spread": "0.10 eV (13%)"}, "reaction_energy_with_the_by_product_in_the_gas_eV": {"r²SCAN+rVV10": 2.28, "rev-vdW-DF2": 2.02, "optB88-vdW": 2.25, "HSE06-D3(BJ)": 2.31, "ωB97M-V": 2.36, "spread": "0.34 eV (15%)"}, "vibrations": "calculated", "log10_rate_per_molecule_per_second": {"r²SCAN+rVV10": [-7.8, -2.8, 0.5], "rev-vdW-DF2": [-4.7, -0.3, 2.6], "optB88-vdW": [-7.4, 0.8], "HSE06-D3(BJ)": [-8.2, -3.1, 0.3], "ωB97M-V": [-8.7, -3.6, -0.1]}}, "loss_by_H₂O": {"equation": "C₃H₉OSi* + H₂O → C₃H₁₀OSi + OH*", "reaction_energy_with_the_by_product_in_the_gas_eV": {"r²SCAN+rVV10": 0.47, "rev-vdW-DF2": 0.45, "optB88-vdW": 0.6, "HSE06-D3(BJ)": 0.62, "ωB97M-V": 0.55, "spread": "0.17 eV (36%)"}, "vibrations": "calculated", "log10_rate_per_molecule_per_second": {"r²SCAN+rVV10": [0.6, 1.0, 1.1], "rev-vdW-DF2": [0.1, 0.3, 0.5], "optB88-vdW": [0.1, 0.5, 0.7], "HSE06-D3(BJ)": [-0.7, -0.3, 0.0], "ωB97M-V": [-0.4, 0.3, 0.5], "spread": [1.3, 1.3, 1.1]}}}}, "precursor_on_a_full_layer": {"TiN(100)": "It wasn't calculated, since this layer isn't shown to stay at any of these temperatures, by any of the methods.", "HfO₂": {"note": "These take the layer as given, though r²SCAN+rVV10 doesn't show it to stay at 350 °C.", "cell": "1.19 nm², with 141 atoms in the slab and its layer, 1×1 k-points and a cutoff of 540 eV", "not_searched": ["The clean face's reaction Hf(NMe₂)₄ → Hf(NMe₂)₃* + NMe₂* wasn't searched here."], "whole_molecule": {"held_by": "no bond or hydrogen bond, going by distances", "shortest_distances_Å": {"its N to an inhibitor's H": 2.48}, "height_of_its_Hf_above_the_undisturbed_layer's_highest_heavy_atom_Å": 0.6, "bader_charge_of_the_bound_molecule_e": 0.01, "binding_energy_eV": {"r²SCAN+rVV10": -0.94, "rev-vdW-DF2": -0.76, "optB88-vdW": -1.22, "HSE06-D3(BJ)": -1.06, "ωB97M-V": -1.1, "spread": "0.46 eV (49%)"}, "vibrations": "estimated", "desorption": {"log10_prefactor_per_second_at_250_C": 19.1, "log10_rate_constant_per_second": {"r²SCAN+rVV10": [9.2, 11.1, 12.4], "rev-vdW-DF2": [11.4, 12.9, "at once"], "optB88-vdW": [5.9, 8.5, 10.1], "HSE06-D3(BJ)": [7.8, 10.0, 11.4], "ωB97M-V": [7.3, 9.6, 11.1], "spread": [5.5, 4.4, null]}}}, "fastest_reaction_by_r²SCAN+rVV10_at_250_C": {"equation": "Hf(NMe₂)₄ → HfC₈H₂₄N₄(H)*, with what it took from the face in brackets", "doubts": ["Some of these results are doubtful; see the notes after them."], "sort": "a reaction in which the face's O–H bond parts", "lengths_at_its_top_Å": {"O–H, parting": 1.2, "N–H, forming": 1.34}, "reaction_energy_eV": {"r²SCAN+rVV10": -0.79, "rev-vdW-DF2": -0.58, "optB88-vdW": -1.09, "HSE06-D3(BJ)": -0.82, "ωB97M-V": -0.91, "spread": "0.51 eV (65%)"}, "vibrations": "calculated and estimated", "log10_prefactor_per_second_at_250_C": 10.8, "notes_on_the_results": {"doubts": ["By r²SCAN+rVV10 at 250 °C its product mostly falls back, so its rate rests on the assumed further step, and would be higher if that is quicker.", "Its product has a HfC₈H₂₅N₄ with no bond to the face or the layer. Whether that would stay wasn't calculated."]}}, "other_reactions": [{"equation": "O–H* + Hf(NMe₂)₄ → O–Hf(NMe₂)₃* + HNMe₂", "doubts": ["Some of these results are doubtful; see the notes after them."], "notes_on_the_results": {"doubts": ["The search drew one of the face's own O atoms 2.1 Å up in the products, and the energies include that. No barrier to that was calculated.", "Other bonds changed too, or an inhibitor was pushed up, and the energies include that."]}}, {"equation": "O–[C₃H₉Si]* + Hf(NMe₂)₄ → O–Hf(NMe₂)₃* + [C₃H₉Si]NMe₂, where the inhibitor's group is in square brackets", "doubts": ["Some of these results are doubtful; see the notes after them."], "notes_on_the_results": {"doubts": ["Its saddle wasn't followed down to the reactants and the products.", "Other bonds changed too, or an inhibitor was pushed up, and the energies include that."]}}]}}, "precursor_on_a_layer_with_one_molecule_missing": {"TiN(100)": "It wasn't calculated, since this layer isn't shown to stay at any of these temperatures, by any of the methods.", "HfO₂": {"note": "These take the layer as given, though r²SCAN+rVV10 doesn't show it to stay at 350 °C.", "cell": "1.19 nm², with 129 atoms in the slab and its layer, 1×1 k-points and a cutoff of 540 eV", "not_searched": ["The clean face's reaction Hf(NMe₂)₄ → Hf(NMe₂)₃* + NMe₂* wasn't searched here."], "whole_molecule": {"held_by": "no bond or hydrogen bond, going by distances", "shortest_distances_Å": {"its H to the face's Hf": 2.69}, "height_of_its_Hf_above_the_undisturbed_layer's_highest_heavy_atom_Å": 0.2, "bader_charge_of_the_bound_molecule_e": 0.01, "binding_energy_eV": {"r²SCAN+rVV10": -1.04, "rev-vdW-DF2": -0.9, "optB88-vdW": -1.33, "HSE06-D3(BJ)": -1.25, "ωB97M-V": -1.15, "spread": "0.43 eV (41%)"}, "vibrations": "estimated", "desorption": {"log10_prefactor_per_second_at_250_C": 19.1, "log10_rate_constant_per_second": {"r²SCAN+rVV10": [8.1, 10.2, 11.6], "rev-vdW-DF2": [9.7, 11.5, 12.7], "optB88-vdW": [4.6, 7.4, 9.3], "HSE06-D3(BJ)": [5.6, 8.2, 9.9], "ωB97M-V": [6.8, 9.1, 10.7], "spread": [5.1, 4.1, 3.4]}}}, "other_reactions": [{"doubts": ["Its top is a structure with a sum of its reacting bonds' lengths held where, in DFT's own scan along that, the force on its spring changed sign.", "Some of these results are doubtful; see the notes after them."], "notes_on_the_results": {"doubts": ["Its top is a constrained structure, and no saddle.", "Other bonds changed too, or an inhibitor was pushed up, and the energies include that."]}}]}}, "comparison": {"about": "These are calculated steps on ideal slabs, and no forecast of whether or where a film grows, even where the methods agree. A rule that we built on such steps called 22 of 50 published cases of selective deposition rightly (44%), where always saying “no selectivity” gets 25. What follows comes from the same states as the rates above. The precursor's uptake is how often an empty site gains it for at least a second. Where the bound molecule stays that long, every collision is assumed to count, less any that a calculated saddle before that state turns back. Otherwise it's the collisions times the chance of its likeliest reaction that leaves its central atom there. It has a range where a product can fall back or carry that atom off, or where the whole molecule, if it ignored its neighbours, would fill most sites but leaves within a second, as the further step that uses that state up takes a second or no time. Where r²SCAN+rVV10 has a by-product leave within that second, its calculated exit is the further step, and gives no range. By our own criterion the inhibitor stays where a lone molecule takes the layer's form within 100 s at 100 Pa, and then can't return to the gas within a second. A form that loses an H to a metal, or an acidic one to a bare metallic nitride's N or a metal's adsorbed O (whose hop to the metal is assumed), stays instead unless it's over 0.2 eV uphill in free energy, with that H adsorbed or gone as H₂ at 0.1 Pa, and always where we lack the H's energy. The layer is then taken to be complete, unless heat removes one of its molecules, or takes one over the top of a scission on a metal (other than a β hydrogen's), within a second, which may only thin it, and the precursor then has no rate. Nor has it where a form that wouldn't last crosses such a top, or loses one of two fragments other than H, sooner than it returns to the gas. Otherwise, where no form stays the surface is taken to be clean, though a few molecules may still break there, and where only another form does, whose layer wasn't calculated, the precursor has no rate. A layer is full by our own cut-off on what a further molecule gains, and a missing molecule's site is as it was before the inhibitor came. Further bonds, cross-links and reactions of a molecule's leftover ligands are left out, and only a few sorts of loss were searched. A form that has given off a by-product is assumed not to return, though on a hydroxylated oxide it might, by taking a neighbouring OH's proton.", "the_inhibitor's_fate": {"TiN(100)": {"r²SCAN+rVV10": ["reacts too slowly to stay", "reacts too slowly to stay", "reacts too slowly to stay"], "rev-vdW-DF2": ["reacts too slowly to stay", "reacts too slowly to stay", "reacts too slowly to stay"], "optB88-vdW": ["reacts too slowly to stay", "reacts too slowly to stay", "reacts too slowly to stay"]}, "HfO₂": {"r²SCAN+rVV10": ["stays", "stays", "thins or decomposes"], "rev-vdW-DF2": ["stays", "stays", "thins or decomposes"], "optB88-vdW": ["stays", "stays", "thins or decomposes"], "HSE06-D3(BJ)": ["stays", "stays", "thins or decomposes"], "ωB97M-V": ["stays", "stays", "stays"]}}, "log10_of_the_precursor's_uptake_on_TiN(100)_over_that_on_HfO₂": {"without the inhibitor": {"r²SCAN+rVV10": [0.0, 0.0, 0.0], "rev-vdW-DF2": [0.0, 0.0, 0.1], "optB88-vdW": [0.0, 0.0, 0.0], "spread": [0.0, 0.0, 0.1]}}, "at_250_C": {"the inhibitor": "By r²SCAN+rVV10, on TiN(100) the inhibitor reacts too slowly to stay, and on HfO₂ it stays. On TiN(100) the inhibitor would react in about 10^4.5 s, so a longer dose or a slightly lower barrier would leave some of it. On HfO₂ heat removes a better-held molecule of the layer in about 10^3 s (C₃H₉OSi* + H* → C₃H₁₀OSi, +2.3 eV). What that leaves can differ from the calculated gap. On HfO₂ H₂O removes a better-held molecule of the layer in about 10^-1 s (C₃H₉OSi* + H₂O → C₃H₁₀OSi + OH*, +0.5 eV). What that leaves can differ from the calculated gap. On HfO₂ one more molecule would still lower the free energy, by about 0.8 eV, so a real layer is probably denser, and may block better. The film's own surface is like HfO₂, so in this model further doses of the inhibitor would fare on the film as they do there.", "without the inhibitor": "By r²SCAN+rVV10, on TiN(100) the precursor binds by 3.0 eV and stays, and is assumed to be taken up at every collision, which is an upper limit, as any barrier on its way in is left out. On HfO₂ the precursor is taken up by reacting (O–H* + Hf(NMe₂)₄ → O–Hf(NMe₂)₃* + HNMe₂), at about 10^4 s⁻¹. Its calculated uptake is within tenfold on the two by all 3 methods. It's over 1 s⁻¹ on both by all 3 methods."}}, "run_times": {"about": "Measured hours of all the calculations that this pair draws on, most of which other records share. A card is a GPU.", "programs": ["dft", "dft", "PET-MAD-S 1.6.0", "simple-dftd3 1.7"], "r²SCAN+rVV10": {"core_hours": 1101.18}, "rev-vdW-DF2": {"core_hours": 79.74}, "optB88-vdW": {"core_hours": 87.29}, "HSE06-D3(BJ)": {"core_hours": 12.44, "card_hours": 0.41}, "ωB97M-V": {"core_hours": 35.39, "card_hours": 0.89}, "searches, and other runs": {"core_hours": 610.27, "card_hours": 0.31}}}